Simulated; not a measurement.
{"formula": "Rb4CuAuP2", "space_group": "C2/m", "property": "Mössbauer parameters", "of": {"nucleus": "197Au"}, "method": {"name": "r²SCAN+rVV10", "program": "dft", "known_error": "Those of linear gold(I) were 11 to 38% too small, and those of square-planar gold(III) up to 1.9 mm/s off, most of all where the measured one is near zero."}, "notes": ["Spin–orbit coupling is left out, which can move the gradients at and beside Au. In our tests it moved some heavy elements' by next to nothing, and Bi's in Bi₂Se₃ by over half.", "The line was fitted to shifts from −1.47 to +2.45 mm/s, so one outside that range may be further off.", "The remaining notes are on the crystal's structure and ground state.", "The gap in r²SCAN+rVV10 is typically 20 to 30% too narrow, by our tests."], "values": {"sites": {"Au": {"isomer_shift_mm_per_s": null, "quadrupole_splitting_mm_per_s": -6.34, "Vzz_1e21_V_per_m2": -59.7, "asymmetry": 0.04, "Vzz_axis": "towards a neighbouring P"}}}, "structure": {"cell": {"a": 7.585, "b": 10.232, "c": 6.008, "beta": 91.18}, "sites": [["Rb", "8j", 0.144, 0.3304, 0.2523], ["Cu", "2a", 0, 0, 0], ["Au", "2c", 0, 0, 0.5], ["P", "4i", 0.2322, 0, 0.2336]], "relaxed_in": "r²SCAN+rVV10", "starting_structure": "a calculated one from the Open Quantum Materials Database"}, "ground_state": {"method": "r²SCAN+rVV10", "program": "dft", "energy_above_hull_meV_per_atom": 0, "magnetic_order": "none"}, "notes_on_the_results": {"notes": ["The parameters are for atoms at rest. Velocities are for the γ ray of 77.3 keV. The splitting has the sign of eQVzz, for the ground level's tabulated quadrupole moment Q of +547 mb (Stone, IAEA, INDC(NDS)-0833, 2021).", "At Au the isomer shift comes out as +4.19 mm/s.", "By Löwdin's projections in the DFT code, Au's d orbitals hold 9.72 electrons, and dxy + dx²−y² − (dxz + dyz)/2 − dz² is +0.20, with z along the axis of Vzz. These counts move charge from anions to cations, so they compare only between sites with like neighbours, and to about 0.03 electron. A positive imbalance makes Vzz more positive, but uneven p orbitals, which aren't counted, often outweigh it.", "The isomer shift is against a source in Pt, from the density at the nucleus by a straight line that is fitted to the measured shifts of 12 sites. It misses those by nearly a fifth of their range, so the shift isn't given as a value."]}, "run_times": {"this_property": ["r²SCAN+rVV10 single point with electric field gradients (8 atoms, 150 k-points): 34 s on 4 vCPUs (Intel Xeon).", "r²SCAN+rVV10 single point (8 atoms, 150 k-points): 14 s on 4 vCPUs (AMD EPYC).", "Together these used 3.2 vCPU-minutes."]}}